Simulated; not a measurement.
{"formula": "C10H8AgN3O2", "space_group": "P2/c", "property": "phonon spectrum", "method": {"name": "harmonic phonons by finite displacements in r²SCAN+rVV10", "program": "Our DFT code for the forces and phonopy 4.13 for the interpolation, with our own scripts for the force constants and sums", "known_error": "In our tests of r²SCAN, 11 of 136 crystals with a measured structure had an imaginary mode, and in 7 crystals whose lowest mode was at 20i to 73i cm⁻¹, VASP's lay within 9 cm⁻¹ of it."}, "notes": ["The force constants are from frozen waves at 8 distinct wavevectors, on a superlattice that is at least 11 Å across.", "The LO–TO splitting is from Born charges and ε∞ found by perturbation theory in our DFT code with r²SCAN.", "The zone's boundary is listed only where a wave doubles the cell.", "The dispersion's lines are in the reciprocal axes of the conventional cell, and run from Γ up to the wave that doubles the primitive cell. A point with * is interpolated, which is least sure for the lowest branches, and can make a real mode imaginary. At ζ = 0 the longitudinal modes have their shift for that direction. Only the lowest and the highest modes are listed, and … stands for the rest.", "A negative frequency is an imaginary one.", "Wavevectors q are in the reciprocal axes of the conventional cell.", "The remaining notes are on the crystal's structure and ground state.", "r²SCAN+rVV10 puts Cu's and Ag's filled d levels too high, so such a compound's gap is typically 0.6 to 1.1 eV too narrow, and can close."], "caution": "Some of these results are doubtful; see the notes after them.", "structure": {"cell": {"a": 7.337, "b": 5.896, "c": 11.47, "beta": 108.52}, "sites": [["Ag", "2e", 0, -0.0019, 0.25], ["C", "4g", 0.203, 0.1611, 0.5165], ["C", "4g", 0.3008, 0.2002, 0.9903], ["C", "4g", 0.3212, 0.1676, 0.6376], ["C", "4g", 0.4229, 0.2086, 0.1102], ["C", "4g", 0.4354, 0.0208, 0.1862], ["O", "4g", 0.1419, 0.4092, 0.2448], ["N", "2e", 0, 0.5224, 0.25], ["N", "4g", 0.1922, 0.0187, 0.9434], ["H", "4g", 0.1111, 0.3036, 0.4759], ["H", "4g", 0.2882, 0.3424, 0.9281], ["H", "4g", 0.3186, 0.3163, 0.6929], ["H", "4g", 0.5122, 0.3562, 0.1435]], "relaxed_in": "r²SCAN+rVV10", "starting_structure": "a measured one from the Crystallography Open Database"}, "values": {"has_imaginary_modes": true, "most_imaginary_frequency_cm-1": -46, "most_imaginary_at": "q = (0, 1/2, 0)", "highest_frequency_cm-1": 3184, "optical_frequencies_at_gamma_cm-1": [-26, 15, 22, 39, 46, 52, 60, 69, 70, 78, 78, 83, 85, 95, 100, 113, 122, 126, 130, 133, 140, 142, 151, 155, 161, 162, 163, 171, 177, 187, 189, 209, 209, 279, 289, 347, 348, 373, 374, 400, 403, 407, 409, 521, 525, 580, 582, 642, 642, 668, 670, 678, 678, 753, 754, 765, 766, 784, 785, 825, 828, 833, 834, 868, 869, 909, 915, 917, 925, 987, 989, 990, 991, 1011, 1014, 1014, 1014, 1027, 1028, 1035, 1036, 1060, 1061, 1091, 1093, 1094, 1097, 1118, 1118, 1119, 1124, 1234, 1240, 1241, 1246, 1276, 1276, 1291, 1293, 1311, 1312, 1321, 1323, 1329, 1330, 1349, 1350, 1357, 1360, 1437, 1440, 1447, 1451, 1512, 1513, 1532, 1534, 1560, 1562, 1588, 1588, 1630, 1634, 1636, 1637, 3144, 3144, 3147, 3148, 3156, 3156, 3156, 3157, 3161, 3161, 3162, 3162, 3181, 3182, 3183, 3184], "frequencies_at_zone_boundary_cm-1": {"q = (0, 1/2, 0)": [-46, 15, 31, 35, 40, 42, 54, 57, 60, 63, 71, 76, 76, 83, 84, 85, 87, 89, 103, 113, 116, 120, 123, 124, 127, 149, 152, 155, 161, 164, 175, 178, 192, 193, 209, 210, 284, 292, 347, 349, 380, 380, 386, 392, 392, 394, 527, 530, 588, 592, 642, 643, 669, 670, 681, 688, 756, 756, 773, 774, 782, 785, 833, 833, 842, 845, 882, 885, 894, 897, 897, 898, 1000, 1000, 1001, 1001, 1004, 1005, 1010, 1011, 1026, 1027, 1029, 1029, 1058, 1060, 1091, 1091, 1092, 1093, 1122, 1123, 1124, 1124, 1231, 1238, 1238, 1240, 1273, 1273, 1291, 1292, 1311, 1312, 1320, 1321, 1331, 1331, 1348, 1351, 1359, 1361, 1438, 1441, 1449, 1453, 1510, 1512, 1532, 1532, 1563, 1564, 1588, 1589, 1630, 1631, 1636, 1637, 3144, 3144, 3148, 3148, 3157, 3157, 3157, 3158, 3160, 3160, 3161, 3161, 3181, 3182, 3183, 3184], "q = (1/2, 1/2, 1/2)": [-34, -34, 34, 34, 40, 40, 56, 56, 67, 67, 79, 79, 85, 85, 90, 90, 95, 95, 103, 103, 118, 118, 123, 123, 127, 127, 153, 153, 162, 162, 174, 174, 195, 195, 210, 210, 288, 288, 348, 348, 380, 380, 386, 386, 396, 396, 529, 529, 590, 590, 643, 643, 669, 669, 684, 684, 757, 757, 773, 773, 783, 783, 833, 833, 844, 844, 883, 883, 896, 896, 900, 900, 1000, 1000, 1001, 1001, 1005, 1005, 1009, 1009, 1027, 1027, 1028, 1028, 1059, 1059, 1090, 1090, 1093, 1093, 1121, 1121, 1127, 1127, 1234, 1234, 1236, 1236, 1276, 1276, 1291, 1291, 1311, 1311, 1321, 1321, 1330, 1330, 1349, 1349, 1360, 1360, 1440, 1440, 1451, 1451, 1511, 1511, 1532, 1532, 1563, 1563, 1588, 1588, 1631, 1631, 1636, 1636, 3145, 3145, 3147, 3147, 3157, 3157, 3157, 3157, 3160, 3160, 3161, 3161, 3182, 3182, 3183, 3183], "q = (1/2, 1/2, 0)": [-32, -20, 38, 40, 46, 52, 59, 63, 75, 78, 78, 84, 84, 90, 95, 100, 101, 103, 107, 112, 113, 117, 130, 134, 134, 135, 136, 138, 146, 167, 169, 171, 179, 180, 184, 190, 286, 291, 366, 367, 381, 383, 383, 389, 395, 397, 528, 530, 590, 590, 637, 637, 670, 671, 680, 685, 756, 758, 773, 773, 784, 785, 832, 833, 843, 847, 882, 884, 895, 897, 897, 903, 1000, 1000, 1001, 1001, 1005, 1006, 1008, 1009, 1024, 1025, 1031, 1032, 1058, 1061, 1090, 1090, 1093, 1094, 1118, 1123, 1124, 1130, 1234, 1234, 1235, 1238, 1271, 1279, 1290, 1292, 1310, 1313, 1321, 1324, 1330, 1330, 1347, 1350, 1359, 1362, 1438, 1440, 1450, 1452, 1509, 1511, 1533, 1533, 1562, 1562, 1589, 1590, 1630, 1631, 1636, 1637, 3145, 3145, 3147, 3147, 3157, 3157, 3157, 3157, 3160, 3160, 3160, 3161, 3181, 3182, 3183, 3184], "q = (0, 1/2, 1/2)": [-25, -25, 36, 36, 51, 51, 59, 59, 69, 69, 70, 70, 80, 80, 94, 94, 103, 103, 114, 114, 123, 123, 129, 129, 134, 134, 141, 141, 163, 163, 169, 169, 180, 180, 185, 185, 289, 289, 367, 367, 382, 382, 388, 388, 394, 394, 528, 528, 590, 590, 637, 637, 670, 670, 684, 684, 757, 757, 773, 773, 784, 784, 833, 833, 844, 844, 883, 883, 896, 896, 897, 897, 999, 999, 1001, 1001, 1005, 1005, 1010, 1010, 1024, 1024, 1032, 1032, 1060, 1060, 1091, 1091, 1093, 1093, 1121, 1121, 1125, 1125, 1234, 1234, 1240, 1240, 1272, 1272, 1291, 1291, 1312, 1312, 1322, 1322, 1330, 1330, 1348, 1348, 1361, 1361, 1439, 1439, 1451, 1451, 1510, 1510, 1533, 1533, 1562, 1562, 1590, 1590, 1630, 1630, 1637, 1637, 3144, 3144, 3148, 3148, 3157, 3157, 3157, 3157, 3160, 3160, 3161, 3161, 3181, 3181, 3183, 3183], "q = (0, 0, 1/2)": [-15, -15, 19, 19, 40, 40, 56, 56, 74, 74, 79, 79, 83, 83, 97, 97, 113, 113, 123, 123, 128, 128, 134, 134, 143, 143, 151, 151, 155, 155, 164, 164, 173, 173, 182, 182, 285, 285, 368, 368, 374, 374, 402, 402, 408, 408, 523, 523, 581, 581, 638, 638, 669, 669, 678, 678, 754, 754, 765, 765, 785, 785, 827, 827, 833, 833, 868, 868, 912, 912, 921, 921, 988, 988, 990, 990, 1012, 1012, 1015, 1015, 1025, 1025, 1038, 1038, 1062, 1062, 1092, 1092, 1096, 1096, 1117, 1117, 1123, 1123, 1237, 1237, 1244, 1244, 1276, 1276, 1292, 1292, 1311, 1311, 1322, 1322, 1330, 1330, 1350, 1350, 1358, 1358, 1438, 1438, 1450, 1450, 1512, 1512, 1534, 1534, 1560, 1560, 1588, 1588, 1633, 1633, 1637, 1637, 3144, 3144, 3148, 3148, 3156, 3156, 3156, 3156, 3161, 3161, 3162, 3162, 3181, 3181, 3183, 3183], "q = (1/2, 0, 0)": [-14, 22, 29, 39, 40, 41, 71, 72, 73, 81, 84, 85, 89, 89, 95, 100, 104, 111, 115, 121, 122, 128, 133, 133, 134, 138, 140, 149, 155, 158, 166, 171, 172, 177, 182, 182, 284, 287, 367, 368, 374, 375, 397, 403, 407, 412, 523, 526, 581, 582, 637, 638, 668, 671, 678, 678, 753, 755, 765, 766, 784, 786, 829, 832, 833, 834, 868, 869, 912, 914, 919, 920, 988, 990, 990, 993, 1011, 1013, 1013, 1015, 1024, 1024, 1037, 1039, 1061, 1062, 1091, 1093, 1095, 1098, 1116, 1117, 1120, 1124, 1238, 1239, 1243, 1248, 1272, 1288, 1296, 1298, 1310, 1312, 1321, 1322, 1330, 1330, 1348, 1352, 1356, 1360, 1438, 1440, 1449, 1451, 1511, 1514, 1532, 1536, 1560, 1561, 1588, 1589, 1633, 1633, 1635, 1636, 3145, 3146, 3147, 3147, 3156, 3156, 3156, 3156, 3161, 3161, 3162, 3162, 3181, 3182, 3183, 3184], "q = (1/2, 0, 1/2)": [-13, -13, 13, 13, 35, 35, 40, 40, 67, 67, 79, 79, 83, 83, 91, 91, 100, 100, 104, 104, 128, 128, 133, 133, 143, 143, 153, 153, 168, 168, 174, 174, 189, 189, 209, 209, 284, 284, 347, 347, 374, 374, 399, 399, 410, 410, 526, 526, 581, 581, 642, 642, 670, 670, 678, 678, 754, 754, 765, 765, 784, 784, 832, 832, 833, 833, 868, 868, 912, 912, 920, 920, 990, 990, 991, 991, 1012, 1012, 1014, 1014, 1028, 1028, 1035, 1035, 1060, 1060, 1091, 1091, 1097, 1097, 1118, 1118, 1122, 1122, 1239, 1239, 1246, 1246, 1282, 1282, 1296, 1296, 1311, 1311, 1322, 1322, 1330, 1330, 1350, 1350, 1359, 1359, 1439, 1439, 1450, 1450, 1512, 1512, 1533, 1533, 1561, 1561, 1588, 1588, 1633, 1633, 1636, 1636, 3145, 3145, 3147, 3147, 3156, 3156, 3156, 3156, 3161, 3161, 3162, 3162, 3182, 3182, 3183, 3183]}, "dispersion_cm-1": {"(ζ, 0, 0)": {"ζ = 0": [-25, 0, 0, 0, 15, 22, 39, 46, 53, 60, 69, 70, 78, 79, 83, 85, 100, 100, "…", 3162, 3162, 3181, 3182, 3183, 3184], "ζ = 1/4*": [-11, -8, 23, 30, 38, 44, 56, 62, 65, 68, 72, 74, 81, 82, 85, "…", 3162, 3181, 3182, 3183, 3184], "ζ = 1/2": [-14, 22, 29, 39, 40, 41, 71, 72, 73, 81, 84, 85, 89, 89, 95, "…", 3162, 3181, 3182, 3183, 3184]}, "(0, ζ, 0)": {"ζ = 0": [-26, 0, 0, 0, 15, 22, 39, 46, 52, 61, 69, 70, 78, 78, 83, 85, 95, "…", 3162, 3181, 3182, 3183, 3184], "ζ = 1/4*": [-33, -9, 22, 25, 36, 38, 40, 50, 58, 65, 69, 71, 77, 79, 84, "…", 3161, 3181, 3182, 3183, 3184], "ζ = 1/2": [-46, 15, 31, 35, 40, 42, 54, 57, 60, 63, 71, 76, 76, 83, 83, 85, "…", 3161, 3181, 3182, 3183, 3184]}, "(0, 0, ζ)": {"ζ = 0": [-25, 0, 0, 0, 15, 22, 39, 46, 53, 60, 69, 70, 78, 79, 83, 85, 100, "…", 3162, 3181, 3182, 3183, 3184], "ζ = 1/4*": [-21, -11, 9, 25, 32, 44, 54, 58, 61, 68, 72, 73, 78, 79, 83, "…", 3162, 3162, 3181, 3182, 3183, 3183], "ζ = 1/2": [-15, -15, 19, 19, 39, 39, 56, 56, 74, 74, 79, 79, 83, 83, 97, 97, 113, 113, 123, 123, 128, 128, 134, 134, 143, 143, 151, 151, 155, 155, "…", 3157, 3157, 3161, 3161, 3162, 3162, 3181, 3181, 3183, 3183]}}, "density_of_states": {"bin_width_cm-1": 200, "percent_of_modes": [24, 6, 4, 8, 9, 13, 12, 8, 3, 0, 0, 0, 0, 0, 0, 11], "percent_imaginary": 1.0}, "mean_frequency_cm-1": null, "zero_point_energy_meV_per_atom": null, "vibrational_entropy_J_per_K_mol_atoms": null, "isochoric_heat_capacity_J_per_K_mol_atoms": null}, "ground_state": {"method": "r²SCAN+rVV10", "program": "our DFT code", "energy_above_hull_meV_per_atom": 364, "magnetic_order": "none"}, "notes_on_the_results": {"notes": ["There are imaginary modes at 8 of the 8 wavevectors that were calculated. The lowest calculated mode is 46i cm⁻¹ at q = (0, 1/2, 0). It has 65% of its kinetic energy on N, 22% on O and 10% on C. N moves furthest. So the crystal would distort at 0 K, unless zero-point motion prevents it. Heat can make such a structure stable, which harmonic phonons can't show.", "The optical frequencies at Γ are without the shift of the longitudinal modes, which takes none above the highest.", "The sums over the modes don't count as values, since they need every mode to be real. With every imaginary mode, which is 1.0% of all, taken as a real one of the same size, the sums over the zone give a mean frequency of 1034 cm⁻¹, a zero-point energy of 192.3 meV per atom, and at 298 K an entropy of 13.3 and a heat capacity of 10.1 J/(K·mol of atoms). The lowest gap in the spectrum runs from 210 to 279 cm⁻¹.", "The remaining notes are on the crystal's structure and ground state.", "Its volume ends 5% smaller than in the measured structure from which it began. The calculation leaves out thermal and zero-point expansion."]}, "run_times": {"this_property": ["Our DFT code, r²SCAN+rVV10 single point, 330 runs: from 10 s (48 atoms, 64 k-points) to 98 s (96 atoms, 32 k-points) on 16 vCPUs, summing to 3.8 h.", "Our DFT code, r²SCAN DFPT permittivity and Born charges with their ground state (48 atoms, 48 k-points, further k-points of its own for the field's response): 83 s on 16 vCPUs (Intel Xeon).", "phonopy, phonon spectrum and thermal properties from given force constants (48 atoms): 19 s on 4 vCPUs (AMD EPYC).", "phonopy, phonon density of states from given force constants (48 atoms): 6 s on 4 vCPUs (AMD EPYC).", "phonopy, phonon dispersion from given force constants (48 atoms): 2 s on 4 vCPUs (AMD EPYC).", "Together these used 61 vCPU-hours."]}}